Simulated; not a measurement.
{"formula": "Ti2NbSi6", "space_group": "C222", "property": "plasma frequency and Fermi velocity", "method": {"name": "r²SCAN", "program": "The DFT code and BoltzTraP2 26.3.1", "known_error": "In our tests on 28 metals, its plasma frequencies missed the measured ones by 13% in the median and were mostly too high, most of all in the magnets Fe and FeSn, at 1.7 and 2.6 times the measured."}, "notes": ["BoltzTraP2 interpolated the bands from 285 irreducible k-points. The sums over the Fermi surface are at 300 K, without spin–orbit coupling. The plasma frequency is Drude's, unscreened. All electrons are taken to have one mean free path λ, which isn't calculated. Correlations that make electrons heavier are left out."], "structure": {"cell": {"a": 4.745, "b": 8.186, "c": 6.571}, "sites": [["Ti", "4k", 0.25, 0.25, 0.6672], ["Nb", "2a", 0, 0, 0], ["Si", "4g", 0, 0.3365, 0], ["Si", "8l", 0.237, 0.4193, 0.3358]], "relaxed_in": "r²SCAN", "starting_structure": "a calculated one, made by putting other elements into a structure from the Materials Project or the Crystallography Open Database and relaxing it with the learned potential PET-OMat"}, "values": {"plasma_frequency_eV": 4.4, "rms_fermi_velocity_1e5_m_per_s": 6.19, "resistivity_times_mean_free_path_1e-16_ohm_m2": 16.8, "lowest_plasma_frequency_eV": 3.98, "highest_plasma_frequency_eV": 4.6, "resistivity_times_mean_free_path_along_best_axis_1e-16_ohm_m2": 14.6, "resistivity_times_mean_free_path_along_worst_axis_1e-16_ohm_m2": 22.5}, "ground_state": {"method": "r²SCAN", "program": "dft", "energy_above_hull_meV_per_atom": 14, "magnetic_order": "none"}, "notes_on_the_results": {"notes": ["The plasma frequency is 4.60 eV along b, 4.59 along a and 3.98 along c, with a root mean square of 4.40. On their own k-mesh, these sums have 0.27 states per eV and atom at the Fermi level.", "The resistivity times λ is 14.6 × 10⁻¹⁶ Ω m² along a, 15.2 along b and 22.5 along c, with a harmonic mean of 16.8."]}, "run_times": {"this_property": ["r²SCAN single point with band energies (9 atoms, 360 k-points, bands at 111 k-points): 19 s on 4 vCPUs (AMD EPYC).", "r²SCAN single point with band energies, 2 runs (9 atoms, 360 k-points): 14 s (bands at 320 k-points) and 15 s (bands at 285 k-points) on 16 vCPUs (AMD EPYC).", "BoltzTraP2, band interpolation and Boltzmann transport, 2 runs (9 atoms, 4 bands): 7 s (111 irreducible k-points) and 7 s (285 irreducible k-points) on 4 vCPUs (AMD EPYC).", "Together these used 9.9 vCPU-minutes."]}}